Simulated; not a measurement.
{"formula": "YRhZn2", "space_group": "Cmcm", "property": "optical response and colour of a metal", "method": {"name": "r²SCAN", "program": "dft", "known_error": "In our tests on 21 metals, its reflectance near 633 nm missed the measured one by 4 percentage points in the median, but by 19 to 28 in copper, TiN and AuAl₂, and in an earlier test by 38 in VN."}, "notes": ["The spectrum is that of independent particles, without local fields or spin–orbit coupling. The free electrons' damping isn't calculated, but taken as 0.1 eV. The transitions between bands are smeared by 0.1 eV, and their lifetimes, which would smooth peaks and dips, are left out.", "A reflectance is a flat surface's at normal incidence, and the colour is that of its mirror reflection in daylight. They and ε are means over polarisations. The film is free-standing and has that mean ε, and the sunlight is AM1.5G. The sphere is far smaller than the wavelength, and a value for a range is a mean over photon energy.", "The lowest plasmon is taken as the first energy at which ε₁ rises through zero with an ε₂ under 2, or under 5 if that zero is sharp. The strongest peak of energy loss can lie far higher. Over 8 eV ε₁ often grazes zero, so the plasmon can be many eV wide, and another zero could have counted. Its energy hasn't been tested against measurement."], "structure": {"cell": {"a": 4.176, "b": 9.604, "c": 7.095}, "sites": [["Y", "4c", 0, 0.0751, 0.25], ["Rh", "4c", 0, 0.7888, 0.25], ["Zn", "8f", 0, 0.3614, 0.057]], "relaxed_in": "r²SCAN", "starting_structure": "a calculated one from the Alexandria database"}, "values": {"unscreened_plasma_energy_of_free_electrons_eV": 4.46, "least_unscreened_plasma_energy_over_polarisations_eV": 2.74, "polarisation_of_plasmon_and_onset": "along a", "lowest_plasmon_eV": 13.0, "interband_onset_eV": null, "reflectance_percent": {"450 nm": 53, "550 nm": 57, "633 nm": 64, "650 nm": 65}, "permittivity_at_633_nm": {"ε1": -8.8, "ε2": 15}, "interband_ε2": {"0.5 eV": 72, "0.75 eV": 50, "1 eV": 38, "1.25 eV": 34, "1.5 eV": 25, "2 eV": 14, "3 eV": 13, "5 eV": 5.4}, "plasmonic_quality_−ε1/ε2_at_633_nm": 0.58, "colour_CIELAB": {"L*": 81, "a*": 3, "b*": 4, "C*": 6}, "sunlight_absorbed_by_an_opaque_piece_percent": 35, "daylight_through_a_10_nm_film_percent": 31, "width_of_hyperbolic_range_eV": 0.0, "absorption_of_a_small_sphere_in_water_um2_per_um3": {"400 to 700 nm": 19, "700 to 1350 nm": 4.4}, "mean_interband_ε2_from_800_to_2500_nm": 42}, "ground_state": {"method": "r²SCAN", "program": "dft", "energy_above_hull_meV_per_atom": 46, "magnetic_order": "none"}, "notes_on_the_results": {"notes": ["The free electrons' plasma energy is 4.46 eV (5.2 along a, 2.7 along b and 5.0 along c). The plasmon is given for light polarised along a, where the crystal conducts best. That polarisation's ε₁ first rises through zero at 4.27 eV, but with an ε₂ of 4.6 that is too damped to count as a plasmon. With such a loss a zero counts only if its width is under a fifth of its energy, and this one's width is 2.16 eV. The lowest zero that is sharp, or has little loss, is the plasmon at 13.00 eV.", "Up to 8 eV, the mean ε₂ of the transitions between bands has a local peak of 6.4 at 5.3 eV. For light polarised along a, the ε₂ of the transitions between bands is already over 1 at 0.3 eV, the lowest energy that is looked at, so no onset is given. A clear window, in which it stays under 1 just above the plasmon, is looked for only where the plasmon lies under 5 eV.", "At 633 nm, by axis, ε is −17 + 16i along a, −0.38 + 19i along b and −8.7 + 10i along c. Depending on the polarisation, it reflects 75% along a, 53% along b and 65% along c, a contrast of 21 points by the unrounded values.", "The absorption of a small sphere of it in water has no strong, clear peak between 0.5 and 5 eV, but rises to 70 μm² per μm³ by 5 eV. The sphere's plasmon needs ε₁ near −3.5 and a small ε₂.", "From 1.99 eV to 2.95 eV, ε₁ is negative for one polarisation and positive for another, and that is the widest of several such stretches. But to count as hyperbolic it has to be larger in size than ε₂ in both, and no such range is 0.05 eV wide. Within that stretch it comes nearest at 2.40 eV, where ε is −9.6 + 11i along a, 2.9 + 19i along b and −2.3 + 9.9i along c."]}, "run_times": {"this_property": ["r²SCAN single point with independent-particle optics (8 atoms, 480 k-points, 240-point k-mesh for the optics, 117 bands, k·p interpolation between the k-points): 67 s on 4 vCPUs (AMD EPYC)."]}}